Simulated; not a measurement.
{"formula": "Cs2KYbF6", "space_group": "Fm-3m", "property": "band gap", "method": {"name": "HSE06, without phonons or spin–orbit coupling", "program": "dft", "known_error": "We have no test on such magnets, and in our tests on 44 magnetic insulators of 3d metals HSE06 missed the measured gap by 0.7 eV on average."}, "notes": ["The least direct gap is taken within one spin.", "Spin–orbit coupling, which is left out, splits a partly filled f shell, and may change this gap markedly.", "The remaining notes are on the crystal's structure and ground state.", "r²SCAN binds trivalent Yb too weakly, by about 0.6 eV for each Yb atom beyond its usual error, and divalent YbCl₂ by 0.4, in our tests against measurement. It also puts Yb's filled 4f levels too high, which narrows the gap of a compound of divalent Yb or closes it.", "r²SCAN can choose the wrong magnetic order, or give one to a crystal that really has none."], "caution": "The crystal's structure or ground state is in some doubt; see the notes after the results.", "values": {"band_gap_eV": 6.8, "gap_type": "indirect, but nearly direct", "valence_top_at": "Γ", "conduction_bottom_at": "L", "least_direct_gap_eV": 6.81, "least_direct_gap_at": "Γ", "band_gap_with_spin_orbit_eV": null}, "structure": {"cell": {"a": 9.378}, "sites": [["Cs", "8c", 0.25, 0.25, 0.25], ["K", "4a", 0, 0, 0], ["Yb", "4b", 0.5, 0.5, 0.5], ["F", "24e", 0.2722, 0, 0]], "relaxed_in": "r²SCAN", "starting_structure": "a guess, made by putting other elements into another crystal's structure, and relaxing or resizing it with learned potentials"}, "ground_state": {"method": "r²SCAN", "program": "dft", "energy_above_hull_meV_per_atom": 0, "band_gap_eV": 1.22, "band_gap_with_spin_orbit_eV": 0.9, "magnetic_order": "ferromagnetic", "kind_of_order_is_decided_in_this_method": false}, "notes_on_the_results": {"notes": ["Both edges belong to the minority spin.", "HSE06 with spin–orbit coupling isn't set up here for magnets. The change that the coupling makes in r²SCAN would leave a gap of 6.48 eV, but what it does to this partly filled shell there needn't hold in HSE06.", "The remaining notes are on the crystal's structure and ground state.", "The magnetic order is undecided, since the lowest states are too close to rank with confidence.", "A distortion to a lower symmetry shifts atoms by up to 0.02 Å, which is averaged out in the structure that is given."]}, "run_times": {"this_property": ["HSE06 single point with band energies (10 atoms, 50 k-points, bands at 4 k-points, spin-polarised): 2.9 min on 16 vCPUs (Intel Xeon)."]}}